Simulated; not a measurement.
{"material": "Al₀.₅Ga₀.₅N/Al₀.₆₂₅Ga₀.₃₇₅N on AlN(0001)", "family": "junctions of wurtzite nitrides and oxides", "design": {"substrate": "AlN", "face": "0001", "first": "Al0.5Ga0.5N", "second": "Al0.625Ga0.375N"}, "junction": "Al₀.₅Ga₀.₅N/Al₀.₆₂₅Ga₀.₃₇₅N on AlN(0001)", "substrate": "AlN", "face": "0001", "method": "VASP. Each layer is strained to the substrate's lattice and relaxed in r²SCAN+rVV10. Its band edges are HSE06's, plus the shift that spin–orbit coupling gives the valence edge in r²SCAN. A superlattice of the two, relaxed in r²SCAN, lines them up. An alloy's conduction edge is the centre of its lowest unfolded valley.", "check_against_measurements": {"summary": "Against ten measured wurtzite junctions, all with GaN or ZnO as one side, changes in the barrier for holes were worse than predicting none. That comes from ScAlN on GaN, which missed a second-hand value (Jin et al., 2020, as quoted by Lonergan et al., 2026) by 0.79 eV. Our DFT code gives the same barrier within 0.01, and the cause is unchecked. Scandium was left out of these rules after that was seen. The other nine missed by 0.07 on average, where their measured barriers average only 0.11 and none is over 0.25, so they miss the bar too. Of four barriers for electrons, two came out at about half the measured value, and one at over twice it. Larger barriers are unchecked, and the gaps weren't scored.", "properties": {"barrier for electrons": {"bar": "missed, with only four measured junctions against the six needed, which were 0.18 eV off on barriers that average 0.33", "least_change_taken_as_resolved": "0.35 eV"}, "barrier for holes": {"bar": "missed, with an error in a change of 0.25 eV, or 0.09 without one junction with scandium, where predicting no change has 0.17 and the bar is half of that", "least_change_taken_as_resolved": "0.35 eV"}}, "failed": {"barrier for holes, counting one junction with scandium, which was then left out of the family": "an error in a change of 0.25 eV, against a bar of 0.09 and 0.17 for predicting no change"}}, "limits": "The atoms are at rest and the interfaces abrupt. Each layer is taken as coherent and uniform, whether or not it could be grown so. This method's gaps are mostly too small, by up to about 0.3 eV in cubic III–V compounds, 0.5 in cubic II–VI ones and 0.9 in ZnO, so it can close a narrow gap that is really open. On this polar face the layers' polarisation gives them fields. The barriers are the steps at the interfaces, without those. An alloy's small cell can split its top valence bands without any strain, which lifts its valence edge. The small cell also mixes the valleys, so the conduction edge can lie 0.3 eV above the cell's lowest level, and is then uncertain by about 0.1. The line-up is the mean over two cuts of the alloy's cell, of which the first is shown.", "definition": "A barrier is the step in energy that a carrier meets in passing from the first layer into the second, as the mean of the superlattice's two interfaces. For electrons it is the second layer's conduction edge less the first's, and for holes the first layer's valence edge less the second's.", "barriers_eV": {"HSE06": {"electrons": 0.17, "holes": 0.154}, "HSE06 with spin–orbit coupling": {"electrons": 0.17, "holes": 0.155}}, "alignment_as_calculated": "of type I, with both carriers in the first layer, though its smaller barrier is near enough to zero for the method's error to change the type", "fields_along_0001_in_the_superlattices_layers_MV_per_cm": [-0.8, 0.3], "first_layer": {"material": "Al0.5Ga0.5N", "cell": "one special quasirandom structure of 32 atoms", "unstrained_a_by_Vegards_law_A": 3.142, "mean_strain_in_plane_percent": -1.27, "strain_along_growth_axis_percent": 0.79, "mean_tensile_stress_in_plane_GPa": -6.0, "mean_bond_lengths_A": {"Al–N": 1.881, "Ga–N": 1.932}, "band_gap_eV": {"HSE06": 4.369, "HSE06 with spin–orbit coupling": 4.367}, "HSE06_valleys_above_conduction_edge_eV": {"Γ": [0.0], "U": [1.34, 1.36, 1.35], "K": [1.73], "M": [2.31, 2.36, 2.34]}, "r2SCAN_splitting_of_top_two_valence_bands_by_strain_and_the_cells_low_symmetry_eV": 0.024, "structure_before_relaxing": {"cell_A": [[6.204, 0.0, 0.0], [-3.102, 5.373, 0.0], [0.0, 0.0, 10.23]], "symbols": ["Al", "N", "Al", "N", "Ga", "N", "Ga", "N", "Al", "N", "Al", "N", "Ga", "N", "Ga", "N", "Al", "N", "Ga", "N", "Al", "N", "Ga", "N", "Ga", "N", "Al", "N", "Ga", "N", "Al", "N"], "positions_A": [[-0.0, 1.791, 1.279], [-0.0, 1.791, 3.197], [1.551, 0.895, 3.836], [1.551, 0.895, 0.639], [-0.0, 1.791, 6.394], [-0.0, 1.791, 8.312], [1.551, 0.895, 8.952], [1.551, 0.895, 5.755], [-1.551, 4.477, 1.279], [-1.551, 4.477, 3.197], [-0.0, 3.582, 3.836], [-0.0, 3.582, 0.639], [-1.551, 4.477, 6.394], [-1.551, 4.477, 8.312], [-0.0, 3.582, 8.952], [-0.0, 3.582, 5.755], [3.102, 1.791, 1.279], [3.102, 1.791, 3.197], [4.653, 0.895, 3.836], [4.653, 0.895, 0.639], [3.102, 1.791, 6.394], [3.102, 1.791, 8.312], [4.653, 0.895, 8.952], [4.653, 0.895, 5.755], [1.551, 4.477, 1.279], [1.551, 4.477, 3.197], [3.102, 3.582, 3.836], [3.102, 3.582, 0.639], [1.551, 4.477, 6.394], [1.551, 4.477, 8.312], [3.102, 3.582, 8.952], [3.102, 3.582, 5.755]]}, "structure_after_relaxing": {"cell_A": [[6.204, 0.0, 0.0], [-3.102, 5.373, 0.0], [0.0, 0.0, 10.232]], "symbols": ["Al", "N", "Al", "N", "Ga", "N", "Ga", "N", "Al", "N", "Al", "N", "Ga", "N", "Ga", "N", "Al", "N", "Ga", "N", "Al", "N", "Ga", "N", "Ga", "N", "Al", "N", "Ga", "N", "Al", "N"], "positions_A": [[0.003, 1.789, 1.298], [0.032, 1.808, 3.186], [1.555, 0.896, 3.806], [1.553, 0.894, 0.707], [0.01, 1.792, 6.377], [0.005, 1.792, 8.314], [1.558, 0.897, 8.981], [1.589, 0.913, 5.702], [-1.559, 4.475, 1.295], [-1.557, 4.477, 3.196], [-0.007, 3.581, 3.807], [-0.036, 3.563, 0.695], [-1.553, 4.479, 6.377], [-1.585, 4.462, 8.326], [-0.005, 3.584, 8.981], [-0.002, 3.583, 5.691], [3.099, 1.798, 1.286], [3.068, 1.815, 3.171], [4.648, 0.903, 3.831], [4.652, 0.936, 0.687], [3.093, 1.796, 6.38], [3.095, 1.831, 8.276], [4.644, 0.903, 8.963], [4.618, 0.915, 5.775], [1.561, 4.472, 1.291], [1.556, 4.44, 3.235], [3.109, 3.576, 3.823], [3.141, 3.559, 0.623], [1.554, 4.467, 6.387], [1.583, 4.456, 8.342], [3.106, 3.574, 8.96], [3.105, 3.54, 5.709]]}}, "second_layer": {"material": "Al0.625Ga0.375N", "cell": "one special quasirandom structure of 32 atoms", "unstrained_a_by_Vegards_law_A": 3.132, "mean_strain_in_plane_percent": -0.96, "strain_along_growth_axis_percent": 0.65, "mean_tensile_stress_in_plane_GPa": -4.4, "mean_bond_lengths_A": {"Al–N": 1.884, "Ga–N": 1.933}, "band_gap_eV": {"HSE06": 4.692, "HSE06 with spin–orbit coupling": 4.692}, "HSE06_valleys_above_conduction_edge_eV": {"Γ": [0.0], "U": [1.19, 1.21, 1.19], "K": [1.5], "M": [2.11, 2.19, 2.11]}, "r2SCAN_splitting_of_top_two_valence_bands_by_strain_and_the_cells_low_symmetry_eV": 0.086, "structure_before_relaxing": {"cell_A": [[6.204, 0.0, 0.0], [-3.102, 5.373, 0.0], [0.0, 0.0, 10.156]], "symbols": ["Al", "N", "Al", "N", "Al", "N", "Ga", "N", "Al", "N", "Ga", "N", "Ga", "N", "Al", "N", "Al", "N", "Al", "N", "Al", "N", "Ga", "N", "Al", "N", "Ga", "N", "Ga", "N", "Al", "N"], "positions_A": [[-0.0, 1.791, 1.27], [-0.0, 1.791, 3.174], [1.551, 0.895, 3.809], [1.551, 0.895, 0.635], [-0.0, 1.791, 6.348], [-0.0, 1.791, 8.252], [1.551, 0.895, 8.887], [1.551, 0.895, 5.713], [-1.551, 4.477, 1.27], [-1.551, 4.477, 3.174], [-0.0, 3.582, 3.809], [-0.0, 3.582, 0.635], [-1.551, 4.477, 6.348], [-1.551, 4.477, 8.252], [-0.0, 3.582, 8.887], [-0.0, 3.582, 5.713], [3.102, 1.791, 1.27], [3.102, 1.791, 3.174], [4.653, 0.895, 3.809], [4.653, 0.895, 0.635], [3.102, 1.791, 6.348], [3.102, 1.791, 8.252], [4.653, 0.895, 8.887], [4.653, 0.895, 5.713], [1.551, 4.477, 1.27], [1.551, 4.477, 3.174], [3.102, 3.582, 3.809], [3.102, 3.582, 0.635], [1.551, 4.477, 6.348], [1.551, 4.477, 8.252], [3.102, 3.582, 8.887], [3.102, 3.582, 5.713]]}, "structure_after_relaxing": {"cell_A": [[6.204, 0.0, 0.0], [-3.102, 5.373, 0.0], [0.0, 0.0, 10.164]], "symbols": ["Al", "N", "Al", "N", "Al", "N", "Ga", "N", "Al", "N", "Ga", "N", "Ga", "N", "Al", "N", "Al", "N", "Al", "N", "Al", "N", "Ga", "N", "Al", "N", "Ga", "N", "Ga", "N", "Al", "N"], "positions_A": [[0.0, 1.791, 1.277], [0.0, 1.751, 3.165], [1.551, 0.898, 3.792], [1.551, 0.901, 0.69], [-0.0, 1.784, 6.332], [-0.0, 1.829, 8.224], [1.551, 0.906, 8.906], [1.551, 0.931, 5.697], [-1.551, 4.474, 1.25], [-1.551, 4.517, 3.137], [-0.0, 3.582, 3.792], [0.0, 3.573, 0.646], [-1.551, 4.483, 6.366], [-1.551, 4.441, 8.319], [0.0, 3.573, 8.91], [0.0, 3.547, 5.73], [3.102, 1.791, 1.277], [3.102, 1.751, 3.165], [4.653, 0.898, 3.792], [4.653, 0.901, 0.69], [3.102, 1.784, 6.332], [3.102, 1.829, 8.224], [4.653, 0.906, 8.906], [4.653, 0.931, 5.697], [1.551, 4.474, 1.25], [1.551, 4.517, 3.137], [3.102, 3.582, 3.792], [3.102, 3.573, 0.646], [1.551, 4.483, 6.366], [1.551, 4.441, 8.319], [3.102, 3.573, 8.91], [3.102, 3.547, 5.73]]}}, "superlattice_before_relaxing": {"cell_A": [[6.204, 0.0, 0.0], [-3.102, 5.373, 0.0], [0.0, 0.0, 30.594]], "symbols": ["Al", "N", "Al", "N", "Ga", "N", "Ga", "N", "Al", "N", "Al", "N", "Ga", "N", "Ga", "N", "Al", "N", "Ga", "N", "Al", "N", "Ga", "N", "Ga", "N", "Al", "N", "Ga", "N", "Al", "N", "Al", "N", "Al", "N", "Al", "N", "Al", "N", "Al", "N", "Ga", "N", "Ga", "N", "Al", "N", "Al", "N", "Al", "N", "Al", "N", "Ga", "N", "Al", "N", "Ga", "N", "Ga", "N", "Al", "N", "Al", "N", "Al", "N", "Al", "N", "Ga", "N", "Al", "N", "Ga", "N", "Ga", "N", "Al", "N", "Al", "N", "Al", "N", "Al", "N", "Ga", "N", "Al", "N", "Al", "N", "Al", "N", "Ga", "N"], "positions_A": [[0.003, 1.789, 1.298], [0.032, 1.808, 3.186], [1.555, 0.896, 3.806], [1.553, 0.894, 0.707], [0.01, 1.792, 6.377], [0.005, 1.792, 8.314], [1.558, 0.897, 8.981], [1.589, 0.913, 5.702], [-1.559, 4.475, 1.295], [-1.557, 4.477, 3.196], [-0.007, 3.581, 3.807], [-0.036, 3.563, 0.695], [-1.553, 4.479, 6.377], [-1.585, 4.462, 8.326], [-0.005, 3.584, 8.981], [-0.002, 3.583, 5.691], [3.099, 1.798, 1.286], [3.068, 1.815, 3.171], [4.648, 0.903, 3.831], [4.652, 0.936, 0.687], [3.093, 1.796, 6.38], [3.095, 1.831, 8.276], [4.644, 0.903, 8.963], [4.618, 0.915, 5.775], [1.561, 4.472, 1.291], [1.556, 4.44, 3.235], [3.109, 3.576, 3.823], [3.141, 3.559, 0.623], [1.554, 4.467, 6.387], [1.583, 4.456, 8.342], [3.106, 3.574, 8.96], [3.105, 3.54, 5.709], [0.003, 1.789, 11.53], [0.032, 1.808, 13.417], [1.555, 0.896, 14.038], [1.553, 0.894, 10.939], [-1.559, 4.475, 11.527], [-1.557, 4.477, 13.428], [-0.007, 3.581, 14.039], [-0.036, 3.563, 10.927], [3.099, 1.798, 11.518], [3.068, 1.815, 13.403], [4.648, 0.903, 14.063], [4.652, 0.936, 10.919], [1.561, 4.472, 11.523], [1.556, 4.44, 13.467], [3.109, 3.576, 14.055], [3.141, 3.559, 10.854], [0.0, 1.791, 16.624], [0.0, 1.751, 18.513], [1.551, 0.898, 19.14], [1.551, 0.901, 16.038], [0.0, 1.784, 21.68], [0.0, 1.829, 23.571], [1.551, 0.906, 24.254], [1.551, 0.931, 21.045], [-1.551, 4.474, 16.597], [-1.551, 4.517, 18.485], [-0.0, 3.582, 19.14], [0.0, 3.573, 15.993], [-1.551, 4.483, 21.714], [-1.551, 4.441, 23.666], [0.0, 3.573, 24.257], [0.0, 3.547, 21.078], [3.102, 1.791, 16.624], [3.102, 1.751, 18.513], [4.653, 0.898, 19.14], [4.653, 0.901, 16.038], [3.102, 1.784, 21.68], [3.102, 1.829, 23.571], [4.653, 0.906, 24.254], [4.653, 0.931, 21.045], [1.551, 4.474, 16.597], [1.551, 4.517, 18.485], [3.102, 3.582, 19.14], [3.102, 3.573, 15.993], [1.551, 4.483, 21.714], [1.551, 4.441, 23.666], [3.102, 3.573, 24.257], [3.102, 3.547, 21.077], [0.0, 1.791, 26.789], [0.0, 1.751, 28.677], [1.551, 0.898, 29.304], [1.551, 0.901, 26.202], [-1.551, 4.474, 26.762], [-1.551, 4.517, 28.649], [-0.0, 3.582, 29.304], [0.0, 3.573, 26.158], [3.102, 1.791, 26.789], [3.102, 1.751, 28.677], [4.653, 0.898, 29.304], [4.653, 0.901, 26.202], [1.551, 4.474, 26.762], [1.551, 4.517, 28.649], [3.102, 3.582, 29.304], [3.102, 3.573, 26.158]]}, "superlattice_after_relaxing": {"cell_A": [[6.204, 0.0, 0.0], [-3.102, 5.373, 0.0], [0.0, 0.0, 30.594]], "symbols": ["Al", "N", "Al", "N", "Ga", "N", "Ga", "N", "Al", "N", "Al", "N", "Ga", "N", "Ga", "N", "Al", "N", "Ga", "N", "Al", "N", "Ga", "N", "Ga", "N", "Al", "N", "Ga", "N", "Al", "N", "Al", "N", "Al", "N", "Al", "N", "Al", "N", "Al", "N", "Ga", "N", "Ga", "N", "Al", "N", "Al", "N", "Al", "N", "Al", "N", "Ga", "N", "Al", "N", "Ga", "N", "Ga", "N", "Al", "N", "Al", "N", "Al", "N", "Al", "N", "Ga", "N", "Al", "N", "Ga", "N", "Ga", "N", "Al", "N", "Al", "N", "Al", "N", "Al", "N", "Ga", "N", "Al", "N", "Al", "N", "Al", "N", "Ga", "N"], "positions_A": [[0.003, 1.783, 1.269], [0.033, 1.805, 3.168], [1.555, 0.896, 3.802], [1.55, 0.892, 0.64], [0.01, 1.791, 6.377], [0.005, 1.791, 8.321], [1.559, 0.896, 8.987], [1.589, 0.914, 5.701], [-1.552, 4.487, 1.288], [-1.553, 4.481, 3.192], [-0.007, 3.578, 3.799], [-0.037, 3.564, 0.685], [-1.554, 4.477, 6.372], [-1.586, 4.461, 8.33], [-0.006, 3.584, 8.986], [-0.002, 3.581, 5.688], [3.098, 1.785, 1.263], [3.067, 1.808, 3.156], [4.648, 0.905, 3.825], [4.654, 0.935, 0.627], [3.094, 1.797, 6.38], [3.096, 1.832, 8.283], [4.644, 0.902, 8.973], [4.618, 0.915, 5.774], [1.552, 4.484, 1.288], [1.553, 4.443, 3.233], [3.109, 3.574, 3.806], [3.139, 3.565, 0.68], [1.556, 4.466, 6.384], [1.584, 4.455, 8.348], [3.106, 3.574, 8.97], [3.105, 3.538, 5.701], [0.004, 1.791, 11.543], [0.034, 1.812, 13.434], [1.551, 0.896, 14.061], [1.553, 0.893, 10.955], [-1.557, 4.474, 11.544], [-1.555, 4.475, 13.454], [-0.007, 3.578, 14.076], [-0.036, 3.563, 10.938], [3.099, 1.798, 11.537], [3.067, 1.817, 13.43], [4.652, 0.905, 14.079], [4.652, 0.935, 10.937], [1.559, 4.47, 11.541], [1.554, 4.437, 13.492], [3.109, 3.578, 14.084], [3.141, 3.559, 10.872], [0.007, 1.789, 16.594], [0.004, 1.751, 18.49], [1.551, 0.9, 19.13], [1.552, 0.898, 15.96], [-0.001, 1.785, 21.675], [-0.001, 1.829, 23.572], [1.551, 0.906, 24.258], [1.551, 0.932, 21.038], [-1.55, 4.483, 16.577], [-1.551, 4.522, 18.467], [-0.001, 3.582, 19.123], [-0.002, 3.578, 15.977], [-1.551, 4.482, 21.71], [-1.551, 4.44, 23.669], [0.001, 3.572, 24.262], [-0.0, 3.547, 21.067], [3.095, 1.789, 16.596], [3.098, 1.751, 18.491], [4.653, 0.9, 19.121], [4.652, 0.901, 16.026], [3.103, 1.785, 21.674], [3.103, 1.829, 23.572], [4.653, 0.905, 24.26], [4.653, 0.932, 21.033], [1.551, 4.475, 16.582], [1.551, 4.518, 18.471], [3.103, 3.582, 19.122], [3.105, 3.577, 15.981], [1.551, 4.483, 21.708], [1.551, 4.44, 23.667], [3.101, 3.572, 24.263], [3.102, 3.547, 21.067], [0.001, 1.792, 26.803], [0.002, 1.752, 28.695], [1.551, 0.894, 29.324], [1.551, 0.901, 26.211], [-1.551, 4.473, 26.771], [-1.551, 4.517, 28.658], [-0.004, 3.582, 29.329], [0.001, 3.572, 26.166], [3.101, 1.791, 26.803], [3.1, 1.752, 28.695], [4.653, 0.899, 29.32], [4.653, 0.9, 26.215], [1.551, 4.472, 26.777], [1.551, 4.514, 28.67], [3.106, 3.583, 29.326], [3.101, 3.572, 26.167]]}, "run_times": ["r²SCAN+rVV10 relaxation of a strained layer in VASP, 2 runs (32 atoms): 785 to 875 s each on 16 vCPUs (AMD EPYC, Intel Xeon).", "r²SCAN and HSE06 levels of a strained layer in VASP, 2 runs (32 atoms): 1,440 to 1,803 s each on 16 vCPUs (AMD EPYC).", "r²SCAN levels of a strained layer, without and with spin–orbit coupling, in VASP, 2 runs (32 atoms): 700 to 1,133 s each on 16 vCPUs (AMD EPYC, Intel Xeon).", "r²SCAN relaxation of the superlattice in VASP, 2 runs (96 atoms): 879 to 1,036 s each on 60 vCPUs (AMD EPYC, Intel Xeon)."]}